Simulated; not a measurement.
{"formula": "RbK2UF6", "space_group": "R3", "property": "band gap", "method": {"name": "HSE06, without phonons or spin–orbit coupling", "program": "dft", "known_error": "We have no test on such magnets, and in our tests on four magnetic dioxides of actinides HSE06 missed the measured gap by 0.3 eV on average."}, "notes": ["The least direct gap is taken within one spin.", "Spin–orbit coupling, which is left out, splits a partly filled f shell, and may change this gap markedly.", "Coordinates of k are in the reciprocal axes of the conventional cell.", "The remaining notes are on the crystal's structure and ground state.", "The ground state's moments on uranium are the spins alone, without the orbital moments that spin–orbit coupling brings. The real moments on uranium, and their order, may be quite different, or they may vanish.", "r²SCAN+U can choose the wrong magnetic order, or give one to a crystal that really has none."], "caution": "The crystal's structure or ground state is in some doubt; see the notes after the results.", "values": {"band_gap_eV": 1.57, "gap_type": "indirect, but nearly direct", "valence_top_at": "zone-boundary point k = (0, 0.5, 1)", "conduction_bottom_at": "Γ", "least_direct_gap_eV": 1.59, "least_direct_gap_at": "Γ", "band_gap_with_spin_orbit_eV": null, "sizes_of_the_largest_moments_within_atomic_spheres_μB": {"U": 2.47}}, "structure": {"cell": {"a": 6.631, "c": 16.923}, "sites": [["Rb", "3a", 0, 0, 0], ["K", "3a", 0, 0, 0.2175], ["K", "3a", 0, 0, 0.7261], ["U", "3a", 0, 0, 0.5095], ["F", "9b", 0.0398, 0.3324, 0.1151], ["F", "9b", 0.078, 0.6769, 0.2683]], "relaxed_in": "r²SCAN+U (U = 1 eV on uranium)", "starting_structure": "a calculated one from the Alexandria database"}, "ground_state": {"method": "r²SCAN+U", "program": "dft", "energy_above_hull_meV_per_atom": 57, "band_gap_eV": 0.85, "band_gap_with_spin_orbit_eV": 0.63, "magnetic_order": "ferromagnetic", "kind_of_order_is_decided_in_this_method": false}, "notes_on_the_results": {"notes": ["Both edges belong to the majority spin.", "HSE06 with spin–orbit coupling isn't set up here for magnets. The change that the coupling makes in r²SCAN+U would leave a gap of 1.35 eV, but what it does to this partly filled shell there needn't hold in HSE06.", "The remaining notes are on the crystal's structure and ground state.", "The magnetic order is undecided, since the lowest states are too close to rank with confidence."]}, "run_times": {"this_property": ["HSE06 single point with band energies, 2 runs (10 atoms, 50 k-points, bands at 2 k-points, spin-polarised): 1.8 to 5.0 min each on 16 vCPUs.", "PBEsol+U single point, 2 runs (10 atoms, 16 k-points, spin-polarised): 8 to 53 s each on 4 vCPUs (Intel Xeon).", "PBEsol+U search for the lowest filling of the orbitals (10 atoms, 16 k-points, spin-polarised, light settings): 57 s on 4 vCPUs (Intel Xeon).", "Together these used 2.0 vCPU-hours."]}}